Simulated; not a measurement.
{"material": "amorphous SiO₂/largely crystalline HfO₂ with an oxide layer of 50% Mg and 50% Y", "family": "dipole layers between amorphous silica and largely crystalline hafnia", "design": {"dopant": "Mg", "codopant": "Y", "share": 50}, "added_cations_1e14_per_cm2": {"Mg": 3.63, "Y": 3.63}, "method": "Learned potentials made this structure. NEP89 quenched the two films, and PET-MAD relaxed them, and then, with every mass set to 25 u, melted the middle of the stack at 5000 K, held it at 3200 K for 4.5 ps, cooled it to 1400 K in 9 ps and then to 100 K, and relaxed it. r²SCAN at 500 eV (PAW, Γ point, dipole correction) then relaxed it for up to 12 steps, towards 0.12 eV/Å. Atoms tagged 0 stayed where the potentials put them, and those tagged 2 moved as one body. The undoped stacks' and crystalline oxides' values were calculated beforehand in the DFT code, with the same PAW files. A threshold shift is the vacuum step of a blank, which is the same stack with a layer of HfO₂, less this stack's.", "check_against_measurements": "This method missed its check: for six elements, differences between mean shifts were 0.32 V off, where 0.25 was allowed and predicting no change gives 0.44. That supports a large change's direction, and not its size. The other quantities are unchecked. Measured with Y alone, in other stacks: −0.14 V for 0.1 nm of its oxide, and −0.22 V for 0.7 nm (Zheng et al., IEEE Transactions on Electron Devices, 2022).", "limits": "There is no silicon channel, gate metal or fixed charge, and the layer was put at the interface by hand. The potentials have no explicit long-range electrostatics. PET-MAD's energies favour large dipoles more than r²SCAN's do, so it probably exaggerates differences between layers. The slab's free faces can set its gap. The melt's height is fixed by an assumed volume for each oxide, which the added thickness mostly repeats.", "note": "This is one small glass. Its step scatters from glass to glass by 0.6 to 1.2 V, depending on the layer, so only the mean of many is a prediction. A state's shares are as the DFT code divides it among the atoms, and another division would give other shares.", "zero_of_the_shifts": "The blank only adds HfO₂ to HfO₂, which should shift nothing, yet its vacuum step lies 0.26 ± 0.05 V from that of the stack with no layer, for an unknown cause. So the zero of these shifts is unsure by about that much, and those from the blank were mostly more negative than the measured ones.", "threshold_shift_of_all_cells_V": {"mean": -0.422, "standard_error": 0.072, "cells": 128, "mean_from_the_stack_with_no_layer": -0.158}, "r2SCAN": {"vacuum_step_hafnia_less_silica_eV": -2.193, "slab_gap_eV": 3.472, "highest_filled_state_shares": {"O": 0.95, "Si": 0.03, "Hf": 0.0, "Mg": 0.01, "Y": 0.0}, "lowest_empty_state_shares": {"O": 0.39, "Si": 0.0, "Hf": 0.61, "Mg": 0.0, "Y": 0.0}, "threshold_shift_V": 0.649, "largest_force_left_eV_per_angstrom": 0.089, "dopants": {"Mg": {"effective_coordination_number": 3.87, "oxygen_bond_angstrom": 2.017, "share_of_its_oxygens_on_Si": 0.87, "share_of_its_oxygens_on_Hf": 0.33}, "Y": {"effective_coordination_number": 5.02, "oxygen_bond_angstrom": 2.262, "share_of_its_oxygens_on_Si": 0.83, "share_of_its_oxygens_on_Hf": 0.22}}, "Si_O_Si_bridges": 39, "oxygens_on_one_Si": 19, "O_O_bonds": 0}, "structure_from_the_learned_potentials": {"cell_angstrom": [10.5, 10.5, 29.0], "elements": "O Si Si Si O O O Si O O O O O O O Si O O Si Si O O Si O O Si O O Si O Si O Si O Si O O O Si O O O O O Si Si O O O Si O O O O Si O O Si O O O O O Si O Si O Si Si Si O O O O O Hf O Hf O O Hf Hf Hf Hf Hf O O O Hf O O O O Hf O Hf O O O O O O O O O O O O O Hf O Hf Hf O Hf Hf O O O O Hf Hf O O O Hf O O Hf O Hf Hf Hf O O O Hf O O O O Hf O O O O Mg O O O O O O Mg O Y O Mg Y Y Y Mg", "tags": "111010100110101011000100100011101000011111101111011010101000010100111010111121111111212121222221221212221222122122211111211122211122221122122121111111111111111111", "positions_angstrom": [[8.393, 0.626, 11.601], [5.886, 8.43, 10.367], [2.844, 8.238, 11.042], [6.634, 8.382, 7.627], [1.878, 1.18, 16.143], [3.826, 2.789, 8.941], [3.482, 10.357, 17.636], [9.465, 2.589, 8.394], [0.504, 2.255, 7.93], [10.472, 9.442, 15.381], [1.7, 8.217, 9.89], [0.215, 10.23, 7.888], [8.261, 9.141, 13.255], [9.564, 5.928, 6.207], [4.265, 8.23, 10.223], [0.152, 10.073, 6.252], [0.223, 3.949, 12.443], [4.332, 4.449, 15.075], [8.408, 1.641, 5.958], [4.251, 2.934, 7.402], [5.741, 6.997, 7.628], [2.921, 9.406, 12.108], [5.97, 5.375, 7.549], [7.142, 5.053, 6.486], [6.312, 6.86, 10.618], [5.689, 0.572, 6.22], [8.088, 7.968, 7.083], [10.138, 7.206, 8.517], [1.259, 2.678, 12.31], [2.386, 6.763, 11.941], [5.977, 5.249, 10.494], [8.391, 1.663, 7.592], [3.746, 3.188, 10.52], [6.766, 9.087, 9.069], [2.854, 0.858, 6.265], [1.548, 0.157, 5.593], [4.211, 0.313, 5.55], [1.025, 0.782, 10.094], [0.06, 8.057, 9.912], [6.799, 4.563, 11.699], [4.351, 2.033, 11.416], [0.654, 7.44, 13.863], [2.135, 3.421, 11.013], [4.683, 4.481, 7.102], [9.911, 0.726, 10.842], [3.365, 0.448, 16.093], [4.431, 4.701, 10.651], [9.39, 2.077, 9.925], [3.076, 2.492, 6.34], [4.776, 5.938, 14.824], [10.251, 6.913, 11.038], [6.43, 4.784, 8.985], [9.865, 9.446, 10.471], [9.149, 4.119, 7.998], [0.192, 7.889, 15.472], [2.651, 0.53, 7.875], [7.144, 5.65, 18.423], [9.586, 7.378, 6.984], [9.504, 0.503, 5.559], [8.792, 3.213, 5.559], [6.974, 1.133, 5.369], [6.155, 9.467, 11.594], [6.045, 9.573, 6.714], [7.384, 10.23, 12.498], [5.433, 1.809, 7.256], [8.686, 4.574, 6.504], [0.206, 1.358, 12.282], [7.209, 5.081, 13.192], [2.1, 6.615, 13.58], [1.196, 0.878, 8.509], [7.625, 3.84, 14.171], [10.424, 8.464, 6.087], [6.703, 0.298, 17.911], [3.35, 7.692, 18.09], [1.499, 5.263, 19.896], [8.611, 7.039, 17.874], [10.21, 1.345, 21.816], [3.077, 4.059, 19.377], [4.79, 5.184, 19.305], [8.433, 3.084, 19.874], [5.031, 1.447, 18.212], [10.322, 4.023, 19.549], [10.2, 9.444, 19.512], [6.787, 9.466, 19.495], [6.71, 5.124, 23.204], [10.249, 2.737, 18.02], [4.962, 9.076, 23.569], [0.278, 3.084, 15.276], [4.962, 7.708, 22.099], [2.409, 4.964, 17.588], [3.206, 3.874, 21.619], [6.71, 6.592, 21.81], [10.214, 3.873, 21.622], [10.21, 5.123, 23.207], [3.208, 1.344, 21.813], [8.446, 1.464, 17.917], [4.957, 3.827, 23.569], [1.463, 9.073, 23.57], [6.628, 2.797, 17.907], [10.209, 6.592, 21.814], [4.93, 0.004, 19.706], [1.462, 3.826, 23.581], [1.459, 1.016, 23.631], [8.46, 1.019, 23.63], [3.152, 2.503, 18.045], [8.457, 6.271, 23.628], [6.717, 3.872, 21.621], [4.961, 1.017, 23.623], [5.084, 7.975, 19.935], [4.961, 2.458, 22.098], [6.718, 9.121, 21.616], [1.32, 1.43, 18.212], [1.46, 7.708, 22.096], [1.459, 6.269, 23.628], [8.461, 7.71, 22.096], [1.408, 6.644, 18.3], [5.998, 6.016, 13.785], [10.322, 8.11, 18.045], [8.538, 5.99, 13.122], [1.527, 7.968, 19.954], [10.21, 10.37, 23.202], [3.278, 9.233, 19.491], [8.479, 0.117, 19.694], [4.961, 2.718, 19.923], [3.212, 6.593, 21.814], [6.713, 10.373, 23.2], [10.212, 9.122, 21.615], [8.496, 7.994, 19.872], [6.583, 4.004, 19.484], [9.426, 6.892, 15.896], [1.46, 2.46, 22.105], [8.462, 2.462, 22.103], [3.209, 10.369, 23.2], [8.465, 3.827, 23.58], [5.025, 6.783, 16.213], [9.959, 5.596, 18.374], [3.209, 5.122, 23.205], [6.714, 1.344, 21.811], [6.833, 8.151, 17.889], [4.962, 6.27, 23.631], [8.464, 9.076, 23.572], [5.308, 6.808, 18.228], [3.21, 9.121, 21.614], [1.578, 10.469, 19.578], [1.428, 2.689, 19.946], [3.54, 6.99, 14.271], [6.922, 2.073, 14.778], [10.167, 0.265, 17.874], [8.426, 1.446, 15.926], [6.409, 0.697, 13.439], [4.573, 1.545, 16.022], [1.71, 5.179, 14.17], [3.498, 9.806, 15.002], [3.364, 8.071, 16.002], [1.523, 7.372, 16.271], [9.908, 4.764, 14.39], [2.324, 2.201, 13.46], [0.922, 5.32, 11.219], [2.467, 3.512, 15.575], [10.336, 0.987, 14.816], [4.128, 0.506, 12.866], [9.288, 7.692, 12.588]]}, "structure_after_r2SCAN": {"cell_angstrom": [10.5, 10.5, 29.0], "elements": "O Si Si Si O O O Si O O O O O O O Si O O Si Si O O Si O O Si O O Si O Si O Si O Si O O O Si O O O O O Si Si O O O Si O O O O Si O O Si O O O O O Si O Si O Si Si Si O O O O O Hf O Hf O O Hf Hf Hf Hf Hf O O O Hf O O O O Hf O Hf O O O O O O O O O O O O O Hf O Hf Hf O Hf Hf O O O O Hf Hf O O O Hf O O Hf O Hf Hf Hf O O O Hf O O O O Hf O O O O Mg O O O O O O Mg O Y O Mg Y Y Y Mg", "tags": "111010100110101011000100100011101000011111101111011010101000010100111010111121111111212121222221221212221222122122211111211122211122221122122121111111111111111111", "positions_angstrom": [[8.479, 0.571, 11.559], [5.928, 8.45, 10.344], [2.923, 8.326, 10.837], [6.634, 8.382, 7.627], [2.499, 1.526, 15.944], [3.826, 2.789, 8.941], [4.148, 10.735, 17.398], [9.465, 2.589, 8.394], [0.504, 2.255, 7.93], [10.884, 9.716, 15.073], [1.785, 8.34, 9.688], [0.215, 10.23, 7.888], [8.29, 9.033, 13.193], [9.564, 5.928, 6.207], [4.339, 8.353, 10.04], [0.152, 10.073, 6.252], [0.284, 4.004, 12.376], [4.676, 4.739, 14.854], [8.408, 1.641, 5.958], [4.251, 2.934, 7.402], [5.741, 6.997, 7.628], [2.998, 9.431, 11.972], [5.97, 5.375, 7.549], [7.142, 5.053, 6.486], [6.311, 6.887, 10.624], [5.689, 0.572, 6.22], [8.088, 7.968, 7.083], [10.138, 7.206, 8.517], [1.306, 2.748, 12.195], [2.626, 6.838, 11.668], [6.05, 5.268, 10.492], [8.391, 1.663, 7.592], [3.816, 3.229, 10.499], [6.766, 9.087, 9.069], [2.854, 0.858, 6.265], [1.548, 0.157, 5.593], [4.211, 0.313, 5.55], [1.065, 0.774, 10.09], [0.172, 8.072, 9.834], [6.997, 4.596, 11.606], [4.425, 2.09, 11.407], [1.014, 7.69, 13.6], [2.198, 3.47, 10.935], [4.683, 4.481, 7.102], [9.974, 0.73, 10.826], [3.984, 0.802, 15.867], [4.516, 4.714, 10.698], [9.421, 2.071, 9.922], [3.076, 2.492, 6.34], [5.116, 6.217, 14.558], [10.497, 6.92, 10.964], [6.43, 4.784, 8.985], [9.95, 9.4, 10.509], [9.149, 4.119, 7.998], [0.62, 8.17, 15.175], [2.651, 0.53, 7.875], [7.657, 6.086, 18.088], [9.586, 7.378, 6.984], [9.504, 0.503, 5.559], [8.792, 3.213, 5.559], [6.974, 1.133, 5.369], [6.176, 9.498, 11.588], [6.045, 9.573, 6.714], [7.503, 10.198, 12.489], [5.433, 1.809, 7.256], [8.686, 4.574, 6.504], [0.263, 1.426, 12.23], [7.487, 5.2, 13.04], [2.401, 6.812, 13.305], [1.196, 0.878, 8.509], [7.862, 4.015, 14.092], [10.424, 8.464, 6.087], [7.227, 0.705, 17.644], [3.842, 8.112, 17.792], [2.068, 5.747, 19.643], [9.114, 7.473, 17.595], [10.776, 1.86, 21.527], [3.622, 4.51, 19.075], [5.326, 5.633, 18.967], [8.981, 3.623, 19.671], [5.593, 1.878, 17.983], [10.866, 4.489, 19.285], [10.77, 9.897, 19.188], [7.33, 9.898, 19.2], [7.276, 5.639, 22.915], [10.722, 3.13, 17.852], [5.528, 9.591, 23.28], [0.64, 3.418, 15.319], [5.528, 8.223, 21.809], [2.833, 5.329, 17.324], [3.772, 4.389, 21.33], [7.276, 7.107, 21.521], [10.78, 4.388, 21.332], [10.776, 5.638, 22.918], [3.774, 1.86, 21.524], [8.977, 1.851, 17.584], [5.523, 4.342, 23.28], [2.029, 9.588, 23.281], [7.221, 3.208, 17.655], [10.775, 7.108, 21.525], [5.489, 0.468, 19.488], [2.028, 4.341, 23.292], [2.025, 1.53, 23.342], [9.026, 1.534, 23.341], [3.72, 2.908, 17.778], [9.023, 6.786, 23.339], [7.283, 4.386, 21.332], [5.527, 1.532, 23.334], [5.623, 8.427, 19.624], [5.527, 2.973, 21.808], [7.284, 9.636, 21.326], [1.851, 1.901, 17.947], [2.026, 8.222, 21.807], [2.025, 6.784, 23.339], [9.027, 8.225, 21.807], [1.91, 7.072, 18.044], [6.324, 6.255, 13.522], [10.844, 8.541, 17.748], [8.827, 6.082, 12.942], [2.06, 8.456, 19.667], [10.776, 10.885, 22.912], [3.838, 9.672, 19.197], [9.05, 0.554, 19.359], [5.527, 3.201, 19.649], [3.778, 7.108, 21.525], [7.279, 10.888, 22.911], [10.778, 9.637, 21.325], [9.033, 8.457, 19.59], [7.145, 4.463, 19.185], [9.858, 7.197, 15.648], [2.026, 2.975, 21.816], [9.028, 2.977, 21.814], [3.775, 10.884, 22.911], [9.031, 4.342, 23.291], [5.412, 7.107, 15.91], [10.47, 6.055, 18.147], [3.775, 5.637, 22.916], [7.28, 1.859, 21.522], [7.346, 8.581, 17.584], [5.528, 6.785, 23.342], [9.03, 9.591, 23.282], [5.822, 7.246, 17.896], [3.776, 9.636, 21.324], [2.141, 10.936, 19.266], [1.996, 3.17, 19.667], [3.852, 7.213, 13.979], [7.153, 2.182, 14.647], [10.755, 0.689, 17.508], [8.869, 1.717, 15.644], [6.594, 0.72, 13.392], [5.229, 1.851, 15.771], [1.973, 5.375, 13.852], [3.983, 10.123, 14.796], [3.779, 8.367, 15.694], [1.958, 7.671, 15.976], [10.141, 4.95, 14.306], [2.296, 2.323, 13.408], [1.091, 5.334, 11.159], [2.806, 3.838, 15.294], [10.9, 1.293, 14.683], [4.447, 0.382, 12.622], [9.493, 7.824, 12.396]]}, "run_times": ["melt and quench of 2 cells with the learned potential PET-MAD, 64 runs (162 atoms): 3,751 to 5,517 s each on 4 vCPUs (AMD EPYC).", "r²SCAN relaxation, 128 runs (162 atoms): 134 to 1,151 s each on 16 vCPUs (AMD EPYC, Intel Xeon).", "HSE06 single point, 4 runs (162 atoms): 426 to 586 s each on 16 vCPUs (AMD EPYC)."]}